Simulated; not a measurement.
{"molecule": "MoCl5(NHtBu)", "what": "How (tert-butylamido)pentachloromolybdenum ionises, takes up an electron and breaks into ions, in the gas", "formula": "C4H10Cl5MoN", "ligands": {"NHtBu": "tert-butylamido"}, "about": "Each species is calculated as one molecule in vacuum, in its lowest form found. Molecules are chosen to fill series, and some have never been made.", "series": ["The ions of MoCl5X, in the gas", "Ions by the loss of Cl from MoCl5X, in the gas", "Ions by the loss of X from MoCl5X, in the gas"], "method": {"program": "PySCF 2.15.1, with density fitting. Our own code converges most of its orbitals, by direct minimisation, moves the atoms, and does some of its sums in a faster order.", "structures": "Relaxed in ωB97X-D3(BJ) and def2-TZVP (def2-SVP on C and H past 12 atoms), with core potentials beyond Kr, and with diffuse s and p functions for an anion. Differences of its forces gave the harmonic vibrations. Hirshfeld's charges and spins rest on spherical, spin-restricted Hartree–Fock atoms in their ground configurations, with fractional fillings.", "search": "A neutral's shapes, conformers and spins were searched with the learned potential OrbMol-v2, and then with DFT. Each ion was relaxed in its likely spins, first in def2-SVP, from the neutral's structure, from forms that the potential proposed and, with up to 8 atoms, from stretched and bent ones. It's the lowest form that any start reached, even if its bonds changed. Other isomers weren't searched for, and may lie lower.", "energies": "Differences of single points on those structures, with all electrons and scalar relativity (X2C), in x2c-TZVPPall with diffuse s, p and d functions (on H, x2c-TZVPall with a diffuse s). Each electronic state is the lowest found in ωB97X-D3(BJ), and the other methods start from it. Open shells are unrestricted, and so is a singlet where that was found to lower it. The main method is ωB97M-V, whose VV10 term is added after convergence, and B2GP-PLYP is a double hybrid. Each species has the spin that is lowest in ωB97M-V, unless all three other functionals put another lower. PBE0, and r²SCAN more so, tend to spread a hole or an extra electron too widely, which makes such ions too stable. An anion counts only if it holds its electron, in ωB97M-V and at its own structure, since the energy of one that doesn't depends on the basis.", "shared_terms": "Every method's value includes the same spin–orbit shift, from two-component X2C with Boettger's screening, in a split-valence basis, with 30% exact and 70% non-collinear Slater exchange, whose spin part is scaled where a transition metal's spin would otherwise change. In tests that scaling itself lowered a state by up to 0.14 eV (2% of an ionisation energy), and which states had it isn't recorded. The shift can also miss much of a degenerate level's lowering, which matters most in small radicals of heavy metals. Adiabatic values and thresholds are for 0 K, with the same unscaled zero-point energies. Vertical ones have none. An affinity is positive where the anion lies below the neutral.", "neutrals_whose_search_was_refined_in_PBE0-D3(BJ)_in_dft": ["MoCl5(NHtBu)", "MoCl5", "NHtBu"]}, "checks_against_measurements": ["On 24 measured vertical ionisation energies of transition metals' compounds (d⁰ and d¹⁰ halides and oxides, metallocenes and two carbonyls), ωB97M-V is off by a mean of 0.22 eV (2.3%), which passes the limit of 5% that was set beforehand, as do its trends. It had no case like this one, so this counts as unchecked.", "On 23 measured adiabatic ionisation energies of transition metals' compounds (small oxides, carbonyls, Cp compounds and three monofluorides), ωB97M-V is off by a mean of 0.22 eV (2.9%), which passes the limit of 5% that was set beforehand, as do its trends. It had no case like this one, so this counts as unchecked.", "On 36 measured adiabatic electron affinities of transition metals' compounds (mostly oxides and carbonyls, with only two halides), ωB97M-V is off by a mean of 0.20 eV (9.8%), which passes the limit of 12% that was set beforehand, as do its trends. It had no case like this one, so this counts as unchecked.", "On 14 measured vertical detachment energies (two thirds of them of metal halides' closed-shell anions), ωB97M-V is off by a mean of 0.13 eV (2.7%), but that is too few to judge. It gave no value for 1 more. Its mean signed error is -2.0%, and its largest is 0.22 eV. Its differences between related molecules are 17% off, and 5 of the 5 that are clearly not zero have the right sign. The other methods' mean errors are PBE0-D3(BJ) 11.1% on 14, r²SCAN-D4 15.0% on 14, B2GP-PLYP-D3(BJ) 5.4% on 14, CCSD(T) 1.2% on 14.", "On 16 measured thresholds of dissociative ionisation (of halomethanes, three hydrides and three carbonyls), ωB97M-V is off by a mean of 0.25 eV (2.1%), which passes the limit of 3% that was set beforehand, as do its trends. It had no case like this one, so this counts as unchecked.", "Vertical affinities and the other thresholds have no check of their own."], "check_of_the_search": "120 of these molecules, of up to 25 atoms, were drawn at random and calculated again from other starts, with twice the search. Of 63 main-group ones, 59 kept their ionisation energies and adiabatic affinity within 0.05 eV (about 0.5% of an ionisation energy), and in 1 a value changed by over 0.2 eV or only one search found the ion. Of 57 with a transition metal, 54 kept their ionisation energies and adiabatic affinity within 0.05 eV (about 0.5% of an ionisation energy), and in none a value changed by over 0.2 eV or only one search found the ion.", "check_in_a_second_code": "Psi4 1.11 repeated ωB97M-V's single points for 56 small molecules drawn at random, from its own first guess and with no search for the electronic state. Of 99 adiabatic ionisation energies and affinities, 88 agree within 0.02 eV (about 0.2% of an ionisation energy, or 1% of an affinity), and 9 differ by over 0.1 eV. In 8 of those Psi4's total energies are the higher, as they would be if it stopped in a higher state. The median difference is 0.3 meV. ", "doubts": ["Some of these results are doubtful; see the notes after them."], "ionisation": {"vertical_ionisation_energy": {"eV": {"ωB97M-V": 9.96, "PBE0-D3(BJ)": 9.62, "r²SCAN-D4": 9.39, "B2GP-PLYP-D3(BJ)": 9.91}, "agreement": "They agree on its sign, and span 0.57 eV (6% of ωB97M-V's).", "of_which_eV": {"spin–orbit": 0.0}}, "adiabatic_ionisation_energy": {"the_ion_is": "rearranged", "eV": {"ωB97M-V": 7.87, "PBE0-D3(BJ)": 8.04, "r²SCAN-D4": 8.36, "B2GP-PLYP-D3(BJ)": 8.53}, "agreement": "They agree on its sign, and span 0.66 eV (8% of ωB97M-V's).", "of_which_eV": {"zero-point": 0.06, "spin–orbit": 0.0}}, "the_ion's_relaxation_from_the_neutral's_structure_in_ωB97M-V_eV": -2.16, "the_orbital_that_is_emptied_in_ωB97M-V": {"percent_on": {"N 2p": 41, "Cl 3p": 39, "Mo 4d": 9, "C 2p": 8}, "rms_radius_Å": 2.2, "without_that_electron_it_is_a": "doublet"}, "notes": ["MoCl5(NHtBu)⁺ has 1 new Cl–N contact at a bonding distance (1.72 Å).", "A spectrum is unlikely to show the adiabatic value, since that form is so unlike the neutral, and a barrier may lie between them.", "In the search's def2-SVP, the lowest form with the neutral's bonds is a doublet 1.0 eV higher, which may not be a minimum."]}, "attachment": {"vertical_electron_affinity": {"eV": {"ωB97M-V": 4.2, "PBE0-D3(BJ)": 3.85, "r²SCAN-D4": 3.51, "B2GP-PLYP-D3(BJ)": 3.41}, "agreement": "They agree on its sign, and span 0.79 eV (19% of ωB97M-V's).", "of_which_eV": {"spin–orbit": 0.01}}, "adiabatic_electron_affinity": {"the_ion_is": "loosely held pieces", "eV": {"ωB97M-V": 5.37, "PBE0-D3(BJ)": 4.91, "r²SCAN-D4": 4.51, "B2GP-PLYP-D3(BJ)": 4.74}, "agreement": "They agree on its sign, and span 0.86 eV (16% of ωB97M-V's).", "of_which_eV": {"zero-point": 0.15, "spin–orbit": 0.0}}, "anion's_vertical_detachment_energy": {"the_ion_is": "loosely held pieces", "eV": {"ωB97M-V": 4.27, "PBE0-D3(BJ)": 3.99, "r²SCAN-D4": 3.7, "B2GP-PLYP-D3(BJ)": 3.71}, "agreement": "They agree on its sign, and span 0.57 eV (13% of ωB97M-V's).", "of_which_eV": {"spin–orbit": 0.0}}, "the_ion's_relaxation_from_the_neutral's_structure_in_ωB97M-V_eV": -1.04, "the_extra_electron's_orbital_in_the_relaxed_anion_in_ωB97M-V": {"percent_on": {"Mo 4d": 69, "Cl 3p": 28}, "rms_radius_Å": 1.6, "without_that_electron_it_is_a": "singlet"}, "notes": ["MoCl5(NHtBu)⁻ has 1 stretched or broken Mo–Cl bond (4.38 Å), 1 stretched or broken N–H bond (3.28 Å) and 1 new Cl–H contact at a bonding distance (1.32 Å). Without the long bonds, its pieces are C4H9Cl4MoN (Hirshfeld charge -0.91) and ClH (Hirshfeld charge -0.09).", "A spectrum is unlikely to show the adiabatic value, since that form is so unlike the neutral, and a barrier may lie between them.", "In the search's def2-SVP, the lowest form with the neutral's bonds is a doublet 0.7 eV higher, which may not be a minimum."]}, "breaking": {"a_threshold_is": "The least energy that an electron has to bring, for two parts at rest in their lowest forms. An ion can appear later than that, since no barrier or rate of breaking is calculated, and attachment happens only at the molecule's resonances, which aren't calculated either. A negative threshold means that the step gives out energy. To break a bond into neutrals or an ion pair, an electron usually has to excite the molecule first, which can take several eV more than the energy given. Only the breaks that are listed were calculated, and another, such as one within a ligand or the loss of H2 or HX, may need less.", "breaks": [{"parts": [{"species": "MoCl4(NHtBu)", "name": "(tert-butylamido)tetrachloromolybdenum", "spins": {"MoCl4(NHtBu)": "doublet", "MoCl4(NHtBu)⁺": "singlet", "MoCl4(NHtBu)⁻": "triplet"}, "in_ωB97M-V_eV": {"adiabatic ionisation energy": 8.63, "adiabatic electron affinity": 3.87}}, {"species": "Cl", "name": "chlorine atom", "spins": {"Cl": "doublet", "Cl⁺": "triplet", "Cl⁻": "singlet"}, "in_ωB97M-V_eV": {"adiabatic ionisation energy": 12.99, "adiabatic electron affinity": 3.59}}], "thresholds": [{"bond dissociation energy at 0 K": "MoCl5(NHtBu) → MoCl4(NHtBu) + Cl", "eV": {"ωB97M-V": 0.96, "PBE0-D3(BJ)": 1.21, "r²SCAN-D4": 1.53, "B2GP-PLYP-D3(BJ)": 1.61}, "agreement": "They agree on its sign, and span 0.65 eV (68% of ωB97M-V's).", "of_which_eV": {"zero-point": -0.04, "spin–orbit": -0.04}}, {"dissociative ionisation": "e⁻ + MoCl5(NHtBu) → MoCl4(NHtBu)⁺ + Cl + 2 e⁻", "eV": {"ωB97M-V": 9.59, "PBE0-D3(BJ)": 9.59, "r²SCAN-D4": 9.67, "B2GP-PLYP-D3(BJ)": 9.7}, "agreement": "They agree on its sign, and span 0.11 eV (1% of ωB97M-V's).", "of_which_eV": {"zero-point": -0.04, "spin–orbit": -0.04}, "dissociation_energy_of_MoCl5(NHtBu)⁺_into_these_in_ωB97M-V_eV": 1.72}, {"dissociative ionisation": "e⁻ + MoCl5(NHtBu) → MoCl4(NHtBu) + Cl⁺ + 2 e⁻", "eV": {"ωB97M-V": 13.95, "PBE0-D3(BJ)": 14.18, "r²SCAN-D4": 14.56, "B2GP-PLYP-D3(BJ)": 14.5}, "agreement": "They agree on its sign, and span 0.61 eV (4% of ωB97M-V's).", "of_which_eV": {"zero-point": -0.04, "spin–orbit": -0.02}, "dissociation_energy_of_MoCl5(NHtBu)⁺_into_these_in_ωB97M-V_eV": 6.08}, {"dissociative attachment": "e⁻ + MoCl5(NHtBu) → MoCl4(NHtBu)⁻ + Cl", "eV": {"ωB97M-V": -2.91, "PBE0-D3(BJ)": -2.37, "r²SCAN-D4": -1.85, "B2GP-PLYP-D3(BJ)": -1.87}, "agreement": "They agree on its sign, and span 1.06 eV (36% of ωB97M-V's).", "of_which_eV": {"zero-point": -0.06, "spin–orbit": -0.04}, "dissociation_energy_of_MoCl5(NHtBu)⁻_into_these_in_ωB97M-V_eV": 2.46}, {"dissociative attachment": "e⁻ + MoCl5(NHtBu) → MoCl4(NHtBu) + Cl⁻", "eV": {"ωB97M-V": -2.63, "PBE0-D3(BJ)": -2.31, "r²SCAN-D4": -2.04, "B2GP-PLYP-D3(BJ)": -1.9}, "agreement": "They agree on its sign, and span 0.73 eV (28% of ωB97M-V's).", "of_which_eV": {"zero-point": -0.04, "spin–orbit": 0.0}, "dissociation_energy_of_MoCl5(NHtBu)⁻_into_these_in_ωB97M-V_eV": 2.75}, {"ion pair": "e⁻ + MoCl5(NHtBu) → MoCl4(NHtBu)⁺ + Cl⁻ + e⁻", "eV": {"ωB97M-V": 6.01, "PBE0-D3(BJ)": 6.07, "r²SCAN-D4": 6.1, "B2GP-PLYP-D3(BJ)": 6.19}, "agreement": "They agree on its sign, and span 0.18 eV (3% of ωB97M-V's).", "of_which_eV": {"zero-point": -0.04, "spin–orbit": 0.0}}]}, {"parts": [{"species": "MoCl5", "name": "molybdenum pentachloride", "spins": {"MoCl5": "doublet", "MoCl5⁺": "singlet", "MoCl5⁻": "triplet"}, "in_ωB97M-V_eV": {"adiabatic ionisation energy": 9.47, "adiabatic electron affinity": 4.39}}, {"species": "NHtBu", "name": "tert-butylaminyl radical", "spins": {"NHtBu": "doublet", "NHtBu⁺": "singlet", "NHtBu⁻": "singlet"}, "in_ωB97M-V_eV": {"adiabatic ionisation energy, to NHtBu⁺ (rearranged)": 4.91, "adiabatic electron affinity": 0.74}, "notes": ["NHtBu⁺ has 1 stretched or broken C–C bond (2.46 Å) and 1 new C–N contact at a bonding distance (1.47 Å).", "In the search's def2-SVP, the lowest form with the neutral's bonds is a triplet 4.4 eV higher, which may not be a minimum."]}], "thresholds": [{"bond dissociation energy at 0 K": "MoCl5(NHtBu) → MoCl5 + NHtBu", "eV": {"ωB97M-V": 1.18, "PBE0-D3(BJ)": 1.35, "r²SCAN-D4": 1.49, "B2GP-PLYP-D3(BJ)": 1.92}, "agreement": "They agree on its sign, and span 0.74 eV (63% of ωB97M-V's).", "of_which_eV": {"zero-point": -0.13, "spin–orbit": -0.02}}, {"dissociative ionisation": "e⁻ + MoCl5(NHtBu) → MoCl5⁺ + NHtBu + 2 e⁻", "eV": {"ωB97M-V": 10.65, "PBE0-D3(BJ)": 10.52, "r²SCAN-D4": 10.38, "B2GP-PLYP-D3(BJ)": 10.8}, "agreement": "They agree on its sign, and span 0.42 eV (4% of ωB97M-V's).", "of_which_eV": {"zero-point": -0.11, "spin–orbit": 0.0}, "dissociation_energy_of_MoCl5(NHtBu)⁺_into_these_in_ωB97M-V_eV": 2.78}, {"dissociative ionisation": "e⁻ + MoCl5(NHtBu) → MoCl5 + NHtBu⁺ (rearranged) + 2 e⁻", "eV": {"ωB97M-V": 6.1, "PBE0-D3(BJ)": 6.3, "r²SCAN-D4": 6.53, "B2GP-PLYP-D3(BJ)": 6.84}, "agreement": "They agree on its sign, and span 0.74 eV (12% of ωB97M-V's).", "of_which_eV": {"zero-point": -0.02, "spin–orbit": -0.02}, "dissociation_energy_of_MoCl5(NHtBu)⁺_into_these_in_ωB97M-V_eV": -1.77}, {"dissociative attachment": "e⁻ + MoCl5(NHtBu) → MoCl5⁻ + NHtBu", "eV": {"ωB97M-V": -3.21, "PBE0-D3(BJ)": -2.74, "r²SCAN-D4": -2.39, "B2GP-PLYP-D3(BJ)": -2.06}, "agreement": "They agree on its sign, and span 1.15 eV (36% of ωB97M-V's).", "of_which_eV": {"zero-point": -0.15, "spin–orbit": 0.0}, "dissociation_energy_of_MoCl5(NHtBu)⁻_into_these_in_ωB97M-V_eV": 2.16}, {"dissociative attachment": "e⁻ + MoCl5(NHtBu) → MoCl5 + NHtBu⁻", "eV": {"ωB97M-V": 0.45, "PBE0-D3(BJ)": 0.75, "r²SCAN-D4": 0.86, "B2GP-PLYP-D3(BJ)": 1.19}, "agreement": "They agree on its sign, and span 0.74 eV (164% of ωB97M-V's).", "of_which_eV": {"zero-point": -0.18, "spin–orbit": -0.02}, "dissociation_energy_of_MoCl5(NHtBu)⁻_into_these_in_ωB97M-V_eV": 5.82}, {"ion pair": "e⁻ + MoCl5(NHtBu) → MoCl5⁻ + NHtBu⁺ (rearranged) + e⁻", "eV": {"ωB97M-V": 1.7, "PBE0-D3(BJ)": 2.2, "r²SCAN-D4": 2.64, "B2GP-PLYP-D3(BJ)": 2.86}, "agreement": "They agree on its sign, and span 1.16 eV (68% of ωB97M-V's).", "of_which_eV": {"zero-point": -0.04, "spin–orbit": 0.0}}]}], "notes": ["In ωB97M-V the lowest dissociative ionisation here is e⁻ + MoCl5(NHtBu) → MoCl5 + NHtBu⁺ (rearranged) + 2 e⁻, at 6.10 eV. It's the lowest in the other methods too.", "Of the thresholds given, the lowest whose ion keeps its own bonds is e⁻ + MoCl5(NHtBu) → MoCl4(NHtBu)⁺ + Cl + 2 e⁻, at 9.59 eV.", "In ωB97M-V the form found of MoCl5(NHtBu)⁺ lies 1.77 eV above MoCl5 and NHtBu⁺ (rearranged), so it's at best metastable, and a loose complex of those would be lower.", "In ωB97M-V the lowest dissociative attachment here is e⁻ + MoCl5(NHtBu) → MoCl5⁻ + NHtBu, at -3.21 eV. It's the lowest in the other methods too."]}, "structures": [{"species": "MoCl5(NHtBu)", "spin": "singlet", "in_ωB97X-D3(BJ)": {"parts": [{"part": "Mo", "count": 1, "Hirshfeld_charge_e": 0.72}, {"part": "Cl", "count": 2, "distances_Å": {"Mo–Cl": 2.294}, "Hirshfeld_charge_e": -0.18}, {"part": "Cl", "count": 1, "distances_Å": {"Mo–Cl": 2.358}, "Hirshfeld_charge_e": -0.2}, {"part": "Cl", "count": 1, "distances_Å": {"Mo–Cl": 2.283}, "Hirshfeld_charge_e": -0.15}, {"part": "Cl", "count": 1, "distances_Å": {"Mo–Cl": 2.27}, "Hirshfeld_charge_e": -0.11}, {"part": "NHtBu", "count": 1, "distances_Å": {"Mo–N": 1.886}, "Hirshfeld_charge_e": 0.1}], "angles_degrees": {"Cl–Mo–Cl": [81, 85, 87, 95, 106, 166, 173], "Cl–Mo–N": [77, 95, 159]}, "zero_point_energy_eV": 3.988, "atoms_Å": "Mo 0.000 0.000 0.000; Cl -1.047 1.268 1.599; Cl 1.904 -0.479 1.306; Cl -0.798 -1.824 1.116; Cl 0.543 -1.444 -1.698; Cl -1.685 0.672 -1.365; C 0.142 3.517 -1.066; C 1.217 2.508 -1.478; C 2.606 3.147 -1.331; C 1.033 2.002 -2.911; N 1.208 1.348 -0.528; H 0.284 3.832 -0.021; H 0.222 4.405 -1.712; H -0.870 3.107 -1.169; H 2.771 3.497 -0.299; H 3.399 2.430 -1.597; H 2.692 4.014 -2.002; H 0.048 1.546 -3.064; H 1.803 1.258 -3.162; H 1.131 2.853 -3.603; H 2.102 1.287 -0.051"}}, {"species": "MoCl5(NHtBu)⁺", "spin": "doublet", "⟨S²⟩_in_ωB97M-V": 0.76, "starts_relaxed": {"by the learned potential": 24, "by DFT": 4}, "in_ωB97X-D3(BJ)": {"parts": [{"part": "Mo", "count": 1, "Hirshfeld_charge_e": 0.67, "Hirshfeld_spin": 0.79}, {"part": "Cl", "count": 1, "distances_Å": {"Mo–Cl": 2.195}, "Hirshfeld_charge_e": -0.04, "Hirshfeld_spin": 0.07}, {"part": "Cl", "count": 1, "distances_Å": {"Mo–Cl": 2.277}, "Hirshfeld_charge_e": -0.11, "Hirshfeld_spin": 0.06}, {"part": "Cl", "count": 1, "distances_Å": {"Mo–Cl": 2.155}, "Hirshfeld_charge_e": 0.03, "Hirshfeld_spin": -0.01}, {"part": "Cl", "count": 1, "distances_Å": {"Mo–Cl": 2.821}, "Hirshfeld_charge_e": 0.18, "Hirshfeld_spin": 0.0}, {"part": "Cl", "count": 1, "distances_Å": {"Mo–Cl": 2.235}, "Hirshfeld_charge_e": -0.08, "Hirshfeld_spin": 0.08}, {"part": "NHtBu", "count": 1, "distances_Å": {"Mo–N": 2.174}, "Hirshfeld_charge_e": 0.34, "Hirshfeld_spin": 0.0}], "angles_degrees": {"Cl–Mo–Cl": [83, 87, 89, 95, 103, 104, 153, 168], "Cl–Mo–N": [38, 78, 85, 123, 132]}, "zero_point_energy_eV": 4.05, "atoms_Å": "Mo 0.000 0.000 0.000; Cl -1.459 1.155 1.164; Cl 1.602 0.852 1.376; Cl -0.236 -2.012 0.734; Cl 1.806 -1.040 -1.901; Cl -1.369 0.101 -1.764; C 0.947 2.890 -1.800; C 1.629 1.698 -2.474; C 3.127 1.947 -2.678; C 0.969 1.305 -3.788; N 1.552 0.590 -1.402; H 1.403 3.125 -0.825; H 1.065 3.775 -2.442; H -0.132 2.719 -1.667; H 3.622 2.248 -1.740; H 3.630 1.054 -3.081; H 3.264 2.762 -3.402; H -0.113 1.166 -3.702; H 1.420 0.399 -4.216; H 1.146 2.126 -4.499; H 2.344 0.776 -0.783"}}, {"species": "MoCl5(NHtBu)⁻", "spin": "doublet", "⟨S²⟩_in_ωB97M-V": 0.76, "starts_relaxed": {"by the learned potential": 24, "by DFT": 3}, "in_ωB97X-D3(BJ)": {"parts": [{"part": "Mo", "count": 1, "Hirshfeld_charge_e": 0.58, "Hirshfeld_spin": 0.88}, {"part": "Cl", "count": 3, "distances_Å": {"Mo–Cl": 2.353}, "Hirshfeld_charge_e": -0.34, "Hirshfeld_spin": 0.05}, {"part": "Cl", "count": 1, "distances_Å": {"Mo–Cl": 4.383}, "Hirshfeld_charge_e": -0.19, "Hirshfeld_spin": 0.0}, {"part": "Cl", "count": 1, "distances_Å": {"Mo–Cl": 2.407}, "Hirshfeld_charge_e": -0.3, "Hirshfeld_spin": 0.04}, {"part": "NHtBu", "count": 1, "distances_Å": {"Mo–N": 1.662}, "Hirshfeld_charge_e": -0.06, "Hirshfeld_spin": -0.08}], "angles_degrees": {"Cl–Mo–Cl": [51, 67, 86, 88, 127, 144, 149, 157], "Cl–Mo–N": [64, 101, 102, 105, 106]}, "zero_point_energy_eV": 3.841, "atoms_Å": "Mo 0.000 0.000 0.000; Cl -1.405 0.823 1.698; Cl 2.188 0.986 3.668; Cl 0.906 -1.472 1.675; Cl 0.529 -1.695 -1.550; Cl -1.579 0.797 -1.563; C 1.783 3.378 0.486; C 2.162 2.185 -0.400; C 3.553 1.643 -0.046; C 2.058 2.536 -1.889; N 1.205 1.135 -0.150; H 1.809 3.088 1.547; H 2.489 4.208 0.321; H 0.765 3.719 0.246; H 3.596 1.364 1.017; H 3.779 0.751 -0.650; H 4.317 2.413 -0.245; H 1.032 2.849 -2.134; H 2.301 1.658 -2.506; H 2.755 3.354 -2.135; H 1.588 0.076 2.929"}}], "notes_on_the_results": {"doubts": ["ωB97M-V lies 0.55 eV outside the other functionals' range for e⁻ + MoCl5(NHtBu) → MoCl4(NHtBu)⁻ + Cl (and over 0.3 eV for the vertical electron affinity, the adiabatic electron affinity and 3 more thresholds), so the main value is unsure. In smaller compounds of transition metals where it did so, CCSD(T) usually lay towards the others.", "In the reference determinant of B2GP-PLYP-D3(BJ), MoCl5(NHtBu)⁻ at the neutral's structure is a mixture of spins (⟨S²⟩ is 0.91, against 0.75 for a pure doublet), which makes B2GP-PLYP-D3(BJ) less sure.", "In ωB97M-V the neutral is 0.96 eV lower at the anion's structure than at its own, so it has a lower form."]}, "run_times": ["ωB97X-D3(BJ) relaxations of a neutral species, with its vibrations, and its single points in four functionals and with spin–orbit coupling, and its ions at that structure, its Hartree–Fock orbitals and its dipole in small fields, in PySCF, 2 runs (20 to 21 atoms): 2,586 to 4,372 s each on 16 vCPUs (AMD EPYC).", "search over the ions' shapes, conformers and spins, with the learned potential OrbMol-v2, 4 runs (6 to 21 atoms): 33 to 169 s each on 4 vCPUs (AMD EPYC, Intel Xeon).", "ωB97X-D3(BJ) relaxations of a cation, with its vibrations, and its single points in four functionals and with spin–orbit coupling, in PySCF, 2 runs (20 to 21 atoms): 2,773 to 3,310 s each on 16 vCPUs (AMD EPYC, Intel Xeon).", "ωB97X-D3(BJ) relaxations of an anion, with its vibrations, and its single points in four functionals and with spin–orbit coupling, in PySCF, 2 runs (20 to 21 atoms): 2,767 to 3,093 s each on 16 vCPUs (AMD EPYC).", "search over shapes, conformers and spins, with the learned potential OrbMol-v2 (20 atoms): 69 s on 4 vCPUs (Intel Xeon).", "ωB97X-D3(BJ) relaxations of a neutral species, with its vibrations, and its single points in four functionals and with spin–orbit coupling, and its ions at that structure, its Hartree–Fock orbitals and its dipole in small fields, in PySCF, 2 runs (1 to 15 atoms): 20 to 925 s each on 4 vCPUs (AMD EPYC).", "ωB97X-D3(BJ) relaxations of a cation, with its vibrations, and its single points in four functionals and with spin–orbit coupling, in PySCF, 2 runs (1 to 15 atoms): 14 to 662 s each on 4 vCPUs (AMD EPYC).", "ωB97X-D3(BJ) relaxations of an anion, with its vibrations, and its single points in four functionals and with spin–orbit coupling, in PySCF, 2 runs (1 to 15 atoms): 13 to 408 s each on 4 vCPUs (AMD EPYC).", "ωB97X-D3(BJ) relaxations of a neutral species, with its vibrations, and its single points in four functionals and with spin–orbit coupling, and its ions at that structure, its Hartree–Fock orbitals and its dipole in small fields, in PySCF (6 atoms): 1,375 s on 8 vCPUs (Intel Xeon).", "ωB97X-D3(BJ) relaxations of a cation, with its vibrations, and its single points in four functionals and with spin–orbit coupling, in PySCF (6 atoms): 2,160 s on 8 vCPUs (AMD EPYC).", "ωB97X-D3(BJ) relaxations of an anion, with its vibrations, and its single points in four functionals and with spin–orbit coupling, in PySCF (6 atoms): 1,969 s on 8 vCPUs (AMD EPYC)."]}